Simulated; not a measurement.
{"formula": "Y12Ni6Pd", "space_group": "Im-3", "property": "electric field gradients and quadrupole couplings", "method": {"name": "r²SCAN", "program": "our DFT code", "known_error": "In our tests on 74 crystals, none a known magnet or with a U, 83 quadrupole couplings lay typically 10% from the measured ones, but small ones can be far off, and in four salts with nearly degenerate d orbitals Fe's Mössbauer splittings were mostly 1.6 to 3 times too large."}, "notes": ["The gradients are for atoms at rest. Vzz is the tensor's principal value of largest size. A coupling is the size of eQVzz/h, for the isotope's tabulated quadrupole moment Q (Stone, IAEA, INDC(NDS)-0833, 2021).", "The gradient at Ni is less sure than the known error says. In our repeats of gradients over 0.3 × 10²¹ V/m² that passed our other checks, our DFT code's and VASP's sizes differed by over a quarter at 17 of 48 sites of Ni and 12 of 44 of Ir, against 4% of all others.", "The gradients are those of the magnetic state, whose order, uneven filling of the orbitals or slight distortion can give a site a gradient or an asymmetry that the structure's symmetry forbids. Where it makes a site's atoms differ, the largest is given. An NQR line leaves out the hyperfine field of that order, which would split it."], "caution": "Some of these results are doubtful; see the notes after them.", "structure": {"cell": {"a": 9.64}, "sites": [["Y", "24g", 0, 0.1865, 0.3008], ["Ni", "12e", 0.1227, 0, 0.5], ["Pd", "2a", 0, 0, 0]], "relaxed_in": "r²SCAN", "starting_structure": "a calculated one from the Alexandria database"}, "values": {"sites": {"Y": {"Vzz_1e21_V_per_m2": -3.43, "asymmetry": 0.29}, "Ni": {"Vzz_1e21_V_per_m2": 5.75, "asymmetry": 0.95, "Vzz_axis": "along ⟨100⟩", "isotope": "61Ni", "quadrupole_coupling_size_MHz": 22.5, "highest_NQR_line_MHz": 12.9}, "Pd": {"Vzz_1e21_V_per_m2": 0.0}}}, "ground_state": {"method": "r²SCAN", "program": "our DFT code", "energy_above_hull_meV_per_atom": 39, "magnetic_order": "ferromagnetic", "kind_of_order_is_decided_in_this_method": false}, "notes_on_the_results": {"notes": ["By Löwdin's projections, Ni's d orbitals hold 8.90 electrons, and dxy + dx²−y² − (dxz + dyz)/2 − dz² is 0.00, with z along the axis of Vzz. These counts move charge from anions to cations, so they compare only between sites with like neighbours, and to about 0.03 electron. A positive imbalance makes Vzz more positive, but uneven p orbitals, which aren't counted, often outweigh it.", "At Y, a coarser mesh of k-points may change the gradient by up to a quarter, or by 0.04 × 10²¹ V/m² where it is small.", "Where the asymmetry is near 1, Vzz's sign and axis say little.", "The remaining notes are on the crystal's structure and ground state.", "The magnetic order is undecided, since the lowest states are too close to rank with confidence. DFT often gives a metal weak moments that the real one lacks, so this one's may not be real."]}, "run_times": {"this_property": ["Our DFT code, r²SCAN single point with electric field gradients, 2 runs (19 atoms, spin-polarised): 62 s (6×6×6 k-mesh) and 2.0 min (8×8×8 k-mesh) on 16 vCPUs (Intel Xeon).", "Our DFT code, r²SCAN single point (19 atoms, 6×6×6 k-mesh, spin-polarised): 2.1 min on 16 vCPUs (Intel Xeon).", "Together these used 81 vCPU-minutes."]}}